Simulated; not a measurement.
{"step": "COOH* → CO* + OH*", "face": "Ni₂Al₃(10-11)", "about": "Part of a network of reactions for the thermal atomic layer deposition of Ni2Al3 on itself. The slab was cut from the crystal at rev-vdW-DF2's lattice (a = 4.023, c = 4.895 Å), and is 8.5 Å thick, with its lowest 56% of atoms held and Al outermost. In rev-vdW-DF2 it had the lowest surface energy of 27 endings of 9 low-index faces that aren't polar, each in its smallest cell, at chemical potentials midway between those of the film's equilibria with its two neighbouring solids. In rev-vdW-DF2's tests of this slab with Cl, CO and an adatom, a finer k-mesh than the energies' moved an energy of adsorption by up to 0.01 eV (0.9%), a wider cell (where the site was the same) by 0.01 eV (0.9%), and more held layers by 0.04 eV (2.9%), where the percentages are of those energies' mean size.", "method": "Plane-wave PAW DFT in our DFT code. rev-vdW-DF2 made the structures and vibrations, from starts that learned potentials proposed, and r²SCAN+rVV10, optB88-vdW and RPBE are single points on those structures. optB88-vdW is close kin to rev-vdW-DF2, so their agreement shows little, and RPBE has no dispersion, so it binds large fragments too weakly. A star marks what is adsorbed. Each fragment is alone in its cell on a clean face, where a film that grows is crowded and rough. Energies are electronic, with no zero-point energy unless they say so. The slab is Al60Ni30, with its lowest 50 atoms held, in a cell of 1.21 nm² by 25 Å, with a dipole correction. Its k-mesh is 2×2 shifted for structures and 3×3 for energies, which are extrapolated from a Gaussian smearing of 0.2 eV. Each energy had a search for lower electronic states. rev-vdW-DF2's also tested for a magnet, and the other methods have spin only where it found one. Wavenumbers are with the slab held still, so by the reduced mass the stretch of a bond to one of its atoms is too low, by up to about half where that atom is much the lighter. Reactants and products are each at their lowest found, and apart, from runs that aren't among those timed here. Atoms count as bonded within 1.22 times the sum of their covalent radii plus 0.1 Å, and hollows of different stacking aren't told apart.", "search": "The learned potential PET-MAD began 18 scans and 40 guesses with the bonds half made, and refined the lowest, which it also tried at 24 other places. Another learned potential climbed from 32 copies of the lowest tops. DFT tried 4 of the lowest paths, and a lower one may exist. Moves between sites and conformers are taken to be faster than the step. One calculator jumped between all these structures, which is the likely cause of any warning on its trajectory's energy.", "known_errors": ["Against 15 barriers of small molecules on Ru, Rh, Ir and NiAl, derived from measurements (three are those of functionals that match molecular beams, one of them RPBE), the mean absolute error was 0.41 eV (46% of the mean size) in rev-vdW-DF2, 0.50 (55%) in r²SCAN+rVV10, 0.35 (39%) in optB88-vdW and 0.16 (18%) in RPBE. On average rev-vdW-DF2 put the 7 from the gas 0.56 eV (77%) too low, the 5 splittings on the surface 0.29 eV (31%) too low and the 3 recombinations 0.28 eV (22%) too high. In rev-vdW-DF2, 29 differences between them of over 0.2 eV (0.87 on average) were 58% off, and 86% had the right sign. So rev-vdW-DF2 missed our pass mark (0.2 eV and 25%, with differences under 50% off and 85% right in sign). RPBE met it. Trends between faces are barely tested. No measured case had a halogen, a precursor or a large ligand, or was on Mo or a silicide.", "A random 162 steps were searched again on PET-MAD alone, about three times as hard and from another seed. In rev-vdW-DF2 its top was over 0.1 eV lower (about 14% of a typical barrier) in 24, and that much higher in 11. Only 10 of the lower ones were converged saddles that lead to the products, and those were at most 0.5 eV lower.", "As a test of the program alone, VASP made r²SCAN+rVV10 single points on the same structures for 1099 steps of smaller fragments without spin. Its barriers differed from our DFT code's by a mean 0.004 eV (0.6% of their mean size), and by at most 0.03."], "outcome": "The top is a saddle that was converged on DFT's forces, with a negative curvature along its mode. DFT relaxations from its two sides gave the structures before and after it. Those could stop at 0.05 eV/Å, so either may be a shelf and no true minimum.", "top_above_the_reactants_eV": {"rev-vdW-DF2": 0.59, "r²SCAN+rVV10": 0.63, "optB88-vdW": 0.58, "RPBE": 0.67, "range": "0.09 eV, 15% of their mean size (0.05 eV without RPBE)"}, "reaction_energy_eV": {"rev-vdW-DF2": -0.99, "r²SCAN+rVV10": -1.16, "optB88-vdW": -1.09, "RPBE": -0.71, "range": "0.45 eV, 46% of their mean size (0.17 eV without RPBE)", "signs": "agree"}, "rates": {"about": "By transition-state theory, at kT/h over the highest in free energy of the top and the two sides, with no tunnelling, diffusion or count of equivalent paths. Where two fragments meet, a constant is per site, and is to be multiplied by both coverages. The adsorbate's atoms vibrate harmonically on a rigid slab, with imaginary modes and those under 50 cm⁻¹ raised to that, which understates the entropy of what is loosely bound.", "°C": [200, 300, 400], "forward": {"rev-vdW-DF2_zero_point_change_to_the_top_eV": -0.06, "rev-vdW-DF2_prefactor_over_the_top_at_300_°C_per_s": "3.7e+12", "log10_rate_constant_per_s": {"rev-vdW-DF2": [6.8, 7.9, 8.6], "r²SCAN+rVV10": [6.4, 7.5, 8.3], "optB88-vdW": [6.9, 8.0, 8.7], "RPBE": [6.0, 7.2, 8.0], "range": [0.9, 0.8, 0.7], "range_without_RPBE": [0.5, 0.5, 0.4]}}, "backward": {"rev-vdW-DF2_zero_point_change_to_the_top_eV": 0.03, "rev-vdW-DF2_prefactor_over_the_top_at_300_°C_per_s": "1.1e+13", "log10_rate_constant_per_s": {"rev-vdW-DF2": [-4.2, -1.2, 1.0], "r²SCAN+rVV10": [-6.4, -3.0, -0.6], "optB88-vdW": [-5.1, -1.9, 0.3], "RPBE": [-2.1, 0.6, 2.4], "range": [4.3, 3.6, 3.0], "range_without_RPBE": [2.2, 1.8, 1.6]}}}, "in_rev-vdW-DF2": {"apart": {"COOH*": "O to 1 Al; C to 1 Al", "CO*": "C to 4 Al; O to 2 Al", "OH*": "O to 2 Al"}, "along_the_path": {"before": {"eV_against_the_top_on_the_structures_mesh": -0.59, "parting_C2–O3_Å": 1.33, "bonded": "O to 1 Al; C to 1 Al"}, "top": {"eV_against_the_top_on_the_structures_mesh": 0.0, "parting_C2–O3_Å": 1.53, "bonded": "C to 1 Al; O to 1 Al"}, "after": {"eV_against_the_top_on_the_structures_mesh": -0.7, "parting_C2–O3_Å": 2.87, "bonded": "C to 1 Al; O to 1 Al"}}, "at_the_top": {"bonds_to_the_slab_Å": {"C2–Al(s)": [2.03], "O3–Al(s)": [2.04]}, "own_bonds_Å": {"O1–C2": 1.23, "C2–O3": 1.53, "O3–H4": 0.98}, "bader_charge_e": -1.14, "bader_charges_e": {"O1": -1.23, "C2": 0.68, "O3": -1.16, "H4": 0.57}, "work_function_eV": {"clean": 3.87, "with_it": 3.83}, "largest_move_of_a_slab_atom_Å": 0.25, "wavenumbers_cm-1": "114i 123 158 244 262 405 431 617 706 1083 1555 3501", "structure_Å": "O1 0.00 0.00 2.24; C2 1.09 0.03 1.69; O3 1.98 -1.17 1.99; H4 1.48 -1.76 2.60; Al(s) 1.74 1.05 0.06; Al(s) 2.24 -1.92 0.12"}}, "run_times": ["a search for a fragment's poses with the learned potential PET-MAD (94 atoms): 540 s on 16 vCPUs (Intel Xeon).", "a search for a step's saddles with the learned potential PET-MAD (94 atoms): 1,862 s on 16 vCPUs (Intel Xeon).", "rev-vdW-DF2 search for a saddle and its ends in our DFT code, with the learned potential PET-MAD choosing the steps, 2 runs (94 atoms): 422 to 630 s each on 16 vCPUs (AMD EPYC).", "rev-vdW-DF2 relaxation of a slab in our DFT code (90 atoms): 31 s on 16 vCPUs (AMD EPYC).", "rev-vdW-DF2 single point on a slab in our DFT code, with a search for lower electronic states, 3 runs (90 to 94 atoms): 43 to 650 s each on 16 vCPUs (AMD EPYC, Intel Xeon).", "r²SCAN+rVV10 single point on a slab in our DFT code, with a search for lower electronic states, 2 runs (90 to 94 atoms): 135 to 215 s each on 16 vCPUs (AMD EPYC).", "optB88-vdW single point on a slab in our DFT code, with a search for lower electronic states, 2 runs (90 to 94 atoms): 32 to 62 s each on 16 vCPUs (AMD EPYC, Intel Xeon).", "RPBE single point on a slab in our DFT code, with a search for lower electronic states, 2 runs (90 to 94 atoms): 31 to 42 s each on 16 vCPUs (AMD EPYC).", "searches for saddles and their ends with a learned potential, and not DFT (94 atoms): 30 s on one shared H100.", "rev-vdW-DF2 force constants of an adsorbate by finite differences in our DFT code (94 atoms): 655 s on 16 vCPUs (Intel Xeon)."]}